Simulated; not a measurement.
{"formula": "CsRb2AgF4", "space_group": "Cmcm", "property": "effective masses", "method": {"name": "r²SCAN without spin–orbit coupling or phonons, as the bare bands' conductivity masses, averaged over each edge's carriers at 300 K", "program": "The DFT code and BoltzTraP2 26.3.1", "known_error": "We have no test on bands as narrow as its holes', whose masses depend strongly on the functional, and whose real carriers often hop as small polarons, while in our tests the electrons' masses of 12 semiconductors were 8% off HSE06's."}, "notes": ["A carrier's mass is the harmonic mean over directions.", "The distance to the next band is the least at one k-point, among the states within 0.1 eV of the edge.", "Values are capped at 50 mₑ. A heavier mass is only rough, and the interpolation's noise can make it far too light.", "Coordinates of k are in the reciprocal axes of the conventional cell.", "The remaining notes are on the crystal's structure and ground state.", "r²SCAN puts Cu's and Ag's filled d levels too high, so such a compound's gap is typically 1 to 2 eV too narrow, and can close."], "values": {"electron_mass_mₑ": 0.62, "electron_masses_by_direction_mₑ": {"along b": 0.55, "along a": 0.61, "along c": 0.72}, "electron_density_of_states_mass_mₑ": 0.61, "effective_density_of_conduction_states_at_300_K_per_cm3": 1.2e+19, "conduction_bottom_at": "Γ", "distance_to_the_next_conduction_band_eV": 0.33, "hole_mass_mₑ": 4.8, "hole_masses_by_direction_mₑ": {"along a": 1.6, "along c": "over 50", "along b": "over 50"}, "hole_density_of_states_mass_mₑ": 14, "effective_density_of_valence_states_at_300_K_per_cm3": 1.3e+21, "valence_top_at": "zone-boundary point k = (0, 1, 0)", "distance_to_the_next_valence_band_eV": 0.0}, "structure": {"cell": {"a": 4.001, "b": 13.349, "c": 13.544}, "sites": [["Cs", "4c", 0, 0.1163, 0.25], ["Rb", "8f", 0, 0.3701, 0.0461], ["Ag", "4c", 0, 0.8533, 0.25], ["F", "4a", 0, 0, 0], ["F", "4c", 0, 0.4416, 0.25], ["F", "8f", 0, 0.2629, 0.6258]], "relaxed_in": "r²SCAN", "starting_structure": "a calculated one from the Alexandria database"}, "ground_state": {"method": "r²SCAN", "program": "dft", "energy_above_hull_meV_per_atom": 44, "magnetic_order": "none"}, "notes_on_the_results": {"notes": ["The valence band comes within 0.02 eV of its top at Γ too.", "Holes, whose edge lies at the zone-boundary point k = (0, 1, 0): 1.62 mₑ along a, 550 along c and 2200 along b, with a harmonic mean of 4.83. Their band comes within 0.02 eV of that edge at Γ, where the gap counts as direct. Their density-of-states mass, with all bands and valleys, is 13.6 mₑ. Two bands meet at the edge, to within 5 meV."]}, "run_times": {"this_property": ["r²SCAN single point with band energies, 6 runs (16 atoms, 24 k-points): from 10 s (bands at 40 k-points) to 26 s (bands at 320 k-points) on 16 vCPUs, summing to 1.8 min.", "r²SCAN single point with band energies (16 atoms, 24 k-points, bands at 1 k-point): 18 s on 4 vCPUs (Intel Xeon).", "BoltzTraP2, band interpolation and Boltzmann transport (16 atoms, 8 bands, 428 irreducible k-points): 14 s on 4 vCPUs (Intel Xeon).", "Together these used 30 vCPU-minutes."]}}